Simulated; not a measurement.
{"formula": "NaInSe2", "space_group": "R-3m", "property": "lattice thermal conductivity", "of": {"temperature_K": 600}, "method": {"name": "the phonons' Boltzmann equation with three-phonon, four-phonon and isotope scattering, and wave-like tunnelling between branches, on forces from r²SCAN", "program": "The DFT code, phono3py 4.13 and FourPhonon 1.3, with our own scripts for the force constants", "known_error": "In our tests near 300 K, some in PBEsol, crystals that were too anharmonic for this method or had imaginary modes came out at 0.3 to 4 times the measured value."}, "notes": ["Wavevectors q are in the reciprocal axes of the conventional cell.", "The remaining notes are on the crystal's structure and ground state.", "The gap in r²SCAN is typically 20 to 30% too narrow, by our tests."], "caution": "Some of these results are doubtful; see the notes after them.", "values": {"conductivity_W_per_m_K": null}, "structure": {"cell": {"a": 3.997, "c": 20.886}, "sites": [["Na", "3a", 0, 0, 0], ["In", "3b", 0, 0, 0.5], ["Se", "6c", 0, 0, 0.2405]], "relaxed_in": "r²SCAN", "starting_structure": "a measured one from the Crystallography Open Database"}, "ground_state": {"method": "r²SCAN", "program": "dft", "energy_above_hull_meV_per_atom": 0, "magnetic_order": "none"}, "notes_on_the_results": {"notes": ["The conductivity isn't settled, since in displacements as large as thermal motion's at 600 K the cubic forces are 35.1% of the harmonic ones, and we trust force constants of the lattice at rest only up to 30%. The fitted force constants give no imaginary phonon.", "Its phonons' widths are on average 9.2% of their frequencies, where we trust this perturbation theory only up to 8%. Without four-phonon scattering, whose calculated rates are unsure once they are so high, the mean width would be 5.5%. The solution itself came to 1.00 W/(m K), as a mean over directions. That and the figures below may be far off, and count as no values. In our tests, crystals that were too anharmonic mostly came out at 0.4 to 0.9 times their measured conductivities, but CuI at 4 times. The force constants were fitted to the forces in 108 randomly displaced supercells, with Born charges found by perturbation theory with r²SCAN.", "By direction, the solution came to 1.19 W/(m K) in the plane of a and b, and 0.61 along c.", "The heat capacity is 1.71 MJ/(m³ K). In displacements as large as classical thermal motion's, the cubic forces are 35% of the harmonic ones. The strongest bonds set that figure, which says little of a loosely held atom. Over all the modes, most of which carry little heat, the phonons' widths are on average 9.2% of their frequencies, and would be 5.5% without four-phonon scattering. Four-phonon collisions make 19% of the scattering of those that carry the heat.", "Half of the heat is carried by phonons below 64 cm⁻¹, and nine tenths below 141, in a spectrum that reaches 223. Half is carried by free paths of over 3.0 nm, in modes that hold 4.7% of the heat capacity. Half is carried by phonons that are faster than 1.8 km/s, and half by those that live longer than 1.8 ps. These medians follow whichever modes still carry the heat, so more scattering can raise them.", "By frequency, in steps of 20 cm⁻¹ from zero, the shares of the heat are 13, 14, 18, 20, 11, 8, 6, 4 and 3%, with 3% above 180. By branch, counted from the lowest at each wavevector, the first 6 carry 15, 29, 30, 6, 5 and 3%, and the other 6 together 13%.", "These are the 8 modes with the largest shares of the heat on this mesh of 3,969 wavevectors, each with its number of equivalent wavevectors, its frequency, speed and lifetime, and their joint share: branch 3 at q = (1/21, 0, 0), ×6, 20 cm⁻¹, 4.3 km/s, 15 ps, 3.6%; branch 2 at q = (1/21, 0, 0), ×6, 11 cm⁻¹, 2.4 km/s, 25 ps, 1.9%; branch 2 at q = (1/21, 0, 1/3), ×6, 16 cm⁻¹, 2.2 km/s, 24 ps, 1.7%; branch 1 at q = (0, 1/21, 1/3), ×6, 16 cm⁻¹, 2.2 km/s, 24 ps, 1.6%; branch 3 at q = (0, 0, 1/3), ×2, 19 cm⁻¹, 3.4 km/s, 16 ps, 1.1%; branch 3 at q = (1/21, 1/21, 0), ×6, 34 cm⁻¹, 4.0 km/s, 5.4 ps, 1.0%; branch 3 at q = (0, 1/21, 1/3), ×6, 26 cm⁻¹, 3.6 km/s, 5.0 ps, 0.9%; branch 1 at q = (1/21, 0, 1/3), ×6, 15 cm⁻¹, 2.0 km/s, 15 ps, 0.8%. The modes nearest Γ also stand for the longer waves that the mesh misses, so their shares, and those of the lowest frequencies, depend on the mesh. The four-phonon rates are sampled at random, so the lifetime and share of a mode that is scattered mostly that way can be far off.", "It would be 26% higher without four-phonon scattering, the same with one isotope of each element, and 1% higher by relaxation times. Tunnelling between modes gives 22% of it, or 0.22 W/(m K), which is left out of the shares of the heat above. Our own correction for the longest sound waves, which phono3py's mesh samples poorly, gives 4% of the conductivity. In grains of 100 nm, whose walls scatter every phonon, it is 0.93 W/(m K), or 93% as much. Of the heat in those grains, tunnelling aside, half is carried below 67 cm⁻¹ and nine tenths below 144, and the lowest three branches carry 71%. With the bulk crystal's tunnelling, the conductivity within such a grain is 1.12 W/(m K) along a, 1.12 along b and 0.56 along c. Tunnelling isn't calculated again for the mean values without four-phonon scattering, with one isotope of each element and in grains, but is held at 0.22 W/(m K).", "By the fitted force constants, the lowest optical mode at Γ is 95 cm⁻¹, moving the atoms mostly perpendicular to c, with 100% of its kinetic energy on Se; and the lowest mode of the waves that double the cell, at q = (0, 0, 3/2), is 36 cm⁻¹, moving the atoms mostly perpendicular to c, with 52% of its kinetic energy on Se and 48% on In. Under 40 cm⁻¹ the fit can be off by tens of cm⁻¹, and can hide a weak instability.", "At 600 K its phonons are strongly damped. Heat then also shifts their frequencies, which is left out, and can change the value by a third or more.", "A separate calculation of its harmonic spectrum, by frozen waves, found no imaginary mode at its own wavevectors."]}, "run_times": {"this_property": ["Drawing of randomly displaced supercells: 1 s on 4 vCPUs (AMD EPYC).", "r²SCAN single point, 16 runs: from 10 s (32 atoms, 12 k-points) to 23 s (32 atoms, 24 k-points) on 16 vCPUs (AMD EPYC), summing to 3.9 min.", "r²SCAN single point, 96 runs: from 9 s (16 atoms, 2×2×2 k-mesh) to 39 s (28 atoms, 12 k-points) on 4 vCPUs (AMD EPYC), summing to 37 min.", "r²SCAN DFPT permittivity and Born charges with their ground state (4 atoms, 196 k-points, further k-points of its own for the field's response): 41 s on 4 vCPUs (AMD EPYC).", "phono3py and FourPhonon, phonon Boltzmann transport with three-phonon scattering and randomly sampled four-phonon processes, after a fit of force constants to given forces (4 atoms, 3,969 three-phonon q-points): 3.5 min on 16 vCPUs (AMD EPYC).", "Together these used 4.5 vCPU-hours."]}}